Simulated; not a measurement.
{"formula": "Y3Au2In3", "space_group": "P-62m", "property": "orbital make-up of the electronic states", "method": {"name": "r²SCAN, with Löwdin's projections of the states", "program": "our DFT code", "known_error": "In our tests on 61 crystals, our DFT code and VASP agreed within 0.05 eV on a centre and 1 point on a share nine times in ten, but another choice of orbitals often changes a share by 10 to 60% of itself, and typically moves a centre by 0.1 eV, or by 0.3 for an early metal's d and 0.7 for a metal's p."}, "notes": ["Our DFT code projects the states on free atoms' orbitals, made orthogonal by Löwdin's method, and our own script averages over energy, so counts and shares are approximate.", "A shell's centre is the mean energy of the middle 80% of its filled states, over all its element's atoms, and its marks are the means around their 10% and 90% points. Its count includes its share of the bonds, so a formally empty shell has one too.", "Energies are from the Fermi level, and states are counted down to −12 eV, or −17 for Y 4d, In 5s and In 5p. A shell may have gaps between its marks, so its centre is a mean and needn't be a level. Weight in a distant band can pull a mark far out, and the centre too.", "Densities of states are of both spins, and are converged to about 5%, except beside narrow peaks and in dips. Those at the Fermi level are averaged over about 0.1 eV, so beside a steep edge they take in its tail.", "The rest of the states lies in shells that aren't named, such as most elements' outer s, or in no orbital, as between the atoms. Most metals' empty p shells aren't projected on, so their neighbours' counts and shares take in part of that weight.", "The d shell of Y is wide enough to take in part of the neighbours' states, so its weight in the filled states and at the Fermi level can be too high.", "These states are calculated without spin–orbit coupling, which would split Au 5d and In 5p."], "structure": {"cell": {"a": 7.743, "c": 3.738}, "sites": [["Y", "3f", 0.4113, 0, 0], ["Au", "2d", "1/3", "2/3", 0.5], ["In", "3g", 0.7678, 0, 0.5]], "relaxed_in": "r²SCAN", "starting_structure": "a calculated one from the Alexandria database"}, "values": {"filled_shells": {"Y 4d": {"electrons_per_atom": 2.1, "centre_eV": -2.51, "lower_mark_eV": -6.0, "upper_mark_eV": -0.3}, "Au 5d": {"electrons_per_atom": 9.5, "centre_eV": -5.36, "lower_mark_eV": -5.9, "upper_mark_eV": -4.6}, "In 5s": {"electrons_per_atom": 1.2, "centre_eV": -5.7, "lower_mark_eV": -7.9, "upper_mark_eV": -2.4}, "In 5p": {"electrons_per_atom": 2.3, "centre_eV": -2.45, "lower_mark_eV": -6.2, "upper_mark_eV": -0.5}}, "states_at_the_fermi_level_per_eV_per_atom": 0.44, "mean_states_per_eV_per_atom_in_ranges_from_the_fermi_level": {"−1.5 to 0 eV": 0.55, "−0.3 to 0 eV": 0.51, "0 to 0.3 eV": 0.49, "0 to 1.5 eV": 0.57}, "shares_at_the_fermi_level_percent": {"Y 4d": 51, "In 5p": 29, "Au 5d": 3, "In 5s": 3, "the rest": 13}, "states_at_the_fermi_level_per_eV_per_atom_of_its_element": {"Y 4d": 0.6, "Au 5d": 0.059, "In 5s": 0.039, "In 5p": 0.34}}, "ground_state": {"method": "r²SCAN", "program": "our DFT code", "energy_above_hull_meV_per_atom": 17, "magnetic_order": "none"}, "notes_on_the_results": {"notes": ["Within 1.5 eV of the Fermi level the density of states, per eV and atom and averaged over about 0.1 eV, is highest (0.66) at +1.05 eV. Within 1.5 eV of the Fermi level it is lowest (0.44) at the Fermi level."]}, "run_times": {"this_property": ["Our DFT code, r²SCAN single point with density of states (8 atoms, 360 k-points, 1,800-point k-mesh for the density of states): 21 s on 16 vCPUs (AMD EPYC)."]}}